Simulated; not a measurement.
{"title": "A matched pair for the selective deposition of HfO₂: HfCpCl₃, with no inhibitor, on Cu(111) and on AlN", "precursor": "HfCpCl₃ [trichloro(cyclopentadienyl)hafnium]", "series": ["Selective deposition: each precursor, with no inhibitor, on two surfaces. The first is bare Cu(111), and the second is AlN(0001), with NH₂ on three in four of the top Al atoms and NH₃ on the rest", "Selective deposition: HfCpCl₃ [trichloro(cyclopentadienyl)hafnium], with no inhibitor, on two surfaces. The first is bare Cu(111), and the second is each member in turn"], "method": "Plane-wave PAW DFT, on periodic slabs. Learned potentials quenched any glass and proposed the poses and paths, and r²SCAN+rVV10 refined the lowest, so it gives the structures, bond lengths and charges. The other functionals' energies are single points on those structures, with hybrids only where the slab has a gap. A lower pose or path may exist, and only a few sorts of first reaction were searched.", "known_errors": "Such calculations failed our test of whether they predict a measured selectivity. A kinetic rule, which we fixed beforehand, turned their energies into a call of growth on one surface, on the other, or with no selectivity. It was right for 22 of 50 published cases (44%), where always saying “no selectivity” is right for 25. Of the 25 selective cases it got 6 and had 3 backwards, and it called 9 of the other 25 selective. Where all the functionals agreed it was right for 19 of 38. On 24 further cases it got 11, as does that same guess. This tests the slabs, the energies and that rule together, and says nothing of any one energy's accuracy. The simpler comparisons of rates that are given here weren't tested themselves, and neither they nor the methods' agreement should be read as a forecast of whether or where a film grows. Each surface is one small, ideal patch, which is taken to stay as it is. A rate is that of the most reactive site that was found, however scarce, so a face with few such sites can seem as reactive as one with many. Steps, grain boundaries, dirt, later reactions, the precursor's decomposition in the gas and the growth of nuclei are left out, so a ratio of first steps' rates isn't a film's selectivity. This method's transition states missed our check against measurements: r²SCAN+rVV10 put 18 of 19, mostly of small molecules on silicon and metals, lower against the gas than experiments do, and was off by 0.38 eV on average (76% of their mean size, or 3.7 decades in a rate at 250 °C), and rev-vdW-DF2 by 0.30 eV (59%). A second check judged r²SCAN+rVV10's mean errors by pass marks that we fixed beforehand. Its measurements are mostly of small molecules, and its desorptions mostly of weakly bound ones, near 200 K. The 55 free-energy barriers to desorption from metals were 22% off, mostly too high, which passes, but is no better than guessing one value for all (rev-vdW-DF2 was 30% off, mostly too low, and misses). Without Au and Ag r²SCAN+rVV10's error is 32%, which would miss. The 31 on bare oxides and graphite were 18% off, which passes (rev-vdW-DF2 was 29% off, and misses). The 20 prefactors of desorption were 1.5 decades off, mostly too high, which only just passes, but is no better than guessing one value for all. The 16 free-energy barriers to a first reaction on metals were 26% off, mostly too low, which misses (rev-vdW-DF2 was 26% off, mostly too low, and misses). The 14 free-energy barriers to a layer's decomposition on metals were 51% off, mostly too high, which misses, and is no better than guessing one value for all (rev-vdW-DF2 was 50% off, and misses). The worst was four times too high, in a perfect layer that left its fragments no free site, and 3 more layers gave no value. The 10 chances that a precursor reacts at a collision were 4.2 decades off, too high in 8, which misses, and is no better than guessing one value for all (rev-vdW-DF2 was 4.0 decades off, too high in 8, and misses). About half of those references are our estimates from the dose that saturates a face, whereas the calculation is for its best site. The 12 chances that H₂ or CH₄ reacts at a collision with a metal were 1.6 decades off, too high in 12, which passes (rev-vdW-DF2 was 1.0 decades off, too high in 10, and passes). The 43 full layers' densities were 27% off, which misses. On metals the outcome was right for 42 of 43 molecules that react on heating, and 18 of 27 that leave whole, which misses. Another 5 of its slowest cases hadn't ended. No rate was checked for a precursor of Mo, Ru or Hf, on a native oxide, or for any precursor on a layer.", "definitions": "Energies are electronic ones, in eV, with no zero-point term. A binding energy, a top and a reaction energy count from the surface and the molecule apart, and are negative where they lie lower. A reaction's top is its highest saddle, or what stands in for one, and its products may lie higher still. Its barrier is that top above the whole molecule's bound state, as it's given. No barrier was searched between that state and the gas or a path's start, so the desorption barrier is taken as the binding's size. A reaction's values are those of the site where its path was followed, and its product may lie lower at another. A table of the fastest reaction's rates takes each method's own fastest at each temperature. A star marks what is bound to the surface, and ·H a molecule or ligand that has taken up a hydrogen.", "rates": {"about": "Rates are by transition-state theory, from each named method's energies on r²SCAN+rVV10's structures, with a value for each temperature. The spread is the range of the methods' logarithms. rev-vdW-DF2 and optB88-vdW are close kin, so their agreement shows little. Gases are ideal, with their translation, rigid rotation, symmetry number and spin. Calculated vibrations are r²SCAN+rVV10's harmonic ones, of the whole molecule and of the surface's light atoms that it engages. A small imaginary one counts as real, and any under 50 cm⁻¹ is raised to that. Estimated vibrations come from a rule of ours, which turns a gas's rigid motions into soft vibrations and is fitted to calculated ones, so their prefactors are only typical ones. On 919 calculated states, most of them outside that fit, it misses the free energy's thermal part by 12% on average (about 13-fold in a rate at 280 °C), and by far more with bulky ligands, so it's shifted to match a like calculated state where there is one. Every site is taken to cover 0.2 nm², to match the calculated one, to ignore its neighbours and to trap each molecule that strikes it while it's empty. Desorption follows from that by detailed balance. “At once” marks a constant over kT/h, about 10¹³ s⁻¹, where this theory fails and no spread is given. A reaction's rate is how fast an unreacted site is converted for good, if that were its only reaction. A product can fall back until its by-product leaves, or until a further step uses it up, which is assumed to take a second. Only the time that a site spends unreacted is counted, so a rate can exceed that step's. The rate includes the wait for a molecule, so it can't exceed the collisions, and methods that all reach that limit may still differ on the barrier. Tunnelling, other conformers and a weakly bound molecule's free gliding are left out, so the spread isn't the whole error. These are single steps on an ideal face, and not rates of growth.", "celsius": [150, 250, 350], "pressures_Pa": {"precursor": 10}}, "surfaces": {"Cu(111)": {"is": "bare Cu(111)", "work_function_eV": {"r²SCAN+rVV10": 4.93}}, "AlN": {"is": "AlN(0001), with NH₂ on three in four of the top Al atoms and NH₃ on the rest", "note": "The slab is undoped, so the field of the crystal's spontaneous polarisation isn't screened by carriers. Its lowest empty level lies at its back, which narrows its gap and can take an adsorbate's electron.", "slab's_band_edges_from_the_vacuum_eV": {"r²SCAN+rVV10": {"highest_filled": -5.23, "lowest_empty": -2.35}, "HSE06-D3(BJ)": {"highest_filled": -5.87, "lowest_empty": -2.41}}}}, "precursor_on_the_clean_surfaces": {"Cu(111)": {"cell": "0.88 nm², 64 atoms before the gas, 4×4 k-points and 510 eV", "whole_molecule": {"held_by": "2 bonds between its Hf and the face's Cu and 4 bonds between its Cl and the face's Cu", "shortest_distances_Å": {"its Hf to the face's Cu": 2.65, "its Cl to the face's Cu": 2.46}, "its_most_stretched_bond": "Hf–Cl, by 10%", "bader_charge_of_the_bound_molecule_e": -0.16, "binding_energy_eV": {"r²SCAN+rVV10": -1.17, "rev-vdW-DF2": -0.66, "optB88-vdW": -0.73, "spread": "0.51 eV (44%)"}, "vibrations": "calculated", "desorption": {"log10_prefactor_per_second_at_250_C": 17.7, "log10_rate_constant_per_second": {"r²SCAN+rVV10": [5.0, 7.5, 9.1], "rev-vdW-DF2": [11.0, 12.3, "at once"], "optB88-vdW": [10.2, 11.7, 12.6], "spread": [6.0, 4.8, null]}}}, "fastest_reaction_by_r²SCAN+rVV10_at_250_C": {"equation": "HfCpCl₃ → Hf(C₅H₅)Cl₂* + Cl*", "doubts": ["Some of these results are doubtful; see the notes after them."], "sort": "scission of its Hf–Cl bond", "lengths_at_its_top_Å": {"Hf–Cl, parting": 2.96}, "bader_charge_of_the_gas's_atoms_at_its_end_e": -0.2, "barrier_eV": {"r²SCAN+rVV10": 0.08, "rev-vdW-DF2": 0.09, "optB88-vdW": 0.09, "spread": "0.01 eV"}, "top_eV": {"r²SCAN+rVV10": -1.09, "rev-vdW-DF2": -0.57, "optB88-vdW": -0.64, "spread": "0.52 eV (48%)"}, "reaction_energy_eV": {"r²SCAN+rVV10": -1.33, "rev-vdW-DF2": -0.76, "optB88-vdW": -0.83, "spread": "0.57 eV (43%)"}, "vibrations": "calculated", "log10_prefactor_per_second_at_250_C": 12.6, "notes_on_the_results": {"doubts": ["By r²SCAN+rVV10 at 250 °C its product mostly falls back, so its rate rests on the assumed further step, and would be higher if that is quicker, as when its parts move apart on the metal or one of them desorbs."]}}, "log10_rate_of_the_fastest_reaction_per_site_per_second": {"r²SCAN+rVV10": [1.2, -1.6, -3.5], "rev-vdW-DF2": [-5.5, -7.1, -8.1], "optB88-vdW": [-4.8, -6.5, -7.6], "spread": [6.7, 5.5, 4.6]}, "other_reactions": [{"equation": "HfCpCl₃ → HfCl₃* + C₅H₅*", "r²SCAN+rVV10": {"top_eV": -0.15, "reaction_energy_eV": -1.06}, "notes_on_the_results": {"doubts": ["At 250 °C its product mostly falls back."]}}]}, "AlN": {"cell": "1.00 nm², 144 atoms before the gas, 1×1 k-points and 510 eV", "whole_molecule": {"held_by": "no bond or hydrogen bond, going by distances", "shortest_distances_Å": {"its H to the face's N": 2.43}, "bader_charge_of_the_bound_molecule_e": -0.02, "binding_energy_eV": {"r²SCAN+rVV10": -0.65, "rev-vdW-DF2": -0.56, "optB88-vdW": -0.76, "HSE06-D3(BJ)": -0.74, "ωB97M-V": -0.75, "spread": "0.20 eV (31%)"}, "vibrations": "calculated", "desorption": {"log10_prefactor_per_second_at_250_C": 17.5, "log10_rate_constant_per_second": {"r²SCAN+rVV10": [11.0, 12.3, 13.1], "rev-vdW-DF2": [12.1, "at once", "at once"], "optB88-vdW": [9.7, 11.2, 12.2], "HSE06-D3(BJ)": [10.0, 11.4, 12.4], "ωB97M-V": [9.8, 11.3, 12.3], "spread": [2.4, null, null]}}}, "fastest_reaction_by_r²SCAN+rVV10_at_250_C": {"equation": "N–H* + HfCpCl₃ → N–Hf(C₅H₅)Cl₂* + HCl", "sort": "exchange of its Cl with the face's N–H", "lengths_at_its_top_Å": {"N–H, parting": 1.85, "Hf–Cl, parting": 3.02, "Hf–N, forming": 2.15}, "barrier_eV": {"r²SCAN+rVV10": 1.02, "rev-vdW-DF2": 1.11, "optB88-vdW": 1.09, "HSE06-D3(BJ)": 0.93, "ωB97M-V": 1.06, "spread": "0.18 eV (18%)"}, "top_eV": {"r²SCAN+rVV10": 0.37, "rev-vdW-DF2": 0.55, "optB88-vdW": 0.33, "HSE06-D3(BJ)": 0.19, "ωB97M-V": 0.31, "spread": "0.36 eV (97%)"}, "reaction_energy_with_the_by_product_in_the_gas_eV": {"r²SCAN+rVV10": 0.12, "rev-vdW-DF2": 0.3, "optB88-vdW": 0.11, "HSE06-D3(BJ)": -0.11, "ωB97M-V": -0.15, "spread": "0.45 eV (375%)"}, "desorption_barrier_of_the_by_product_eV": {"r²SCAN+rVV10": 0.6, "rev-vdW-DF2": 0.6, "optB88-vdW": 0.64, "HSE06-D3(BJ)": 0.62, "ωB97M-V": 0.49, "spread": "0.15 eV (25%)"}, "vibrations": "calculated", "log10_prefactor_per_second_at_250_C": 10.5}, "log10_rate_of_the_fastest_reaction_per_site_per_second": {"r²SCAN+rVV10": [-8.6, -7.6, -6.8], "rev-vdW-DF2": [-10.8, -9.3, -8.3], "optB88-vdW": [-8.2, -7.2, -6.5], "HSE06-D3(BJ)": [-6.5, -5.9, -5.4], "ωB97M-V": [-8.0, -7.0, -6.4], "spread": [4.3, 3.4, 2.9]}, "other_reactions": [{"equation": "N–H* + HfCpCl₃ → N–HfCl₃* + CpH", "doubts": ["Some of these results are doubtful; see the notes after them."], "r²SCAN+rVV10": {"top_eV": 0.9, "reaction_energy_with_the_by_product_in_the_gas_eV": -0.7}, "notes_on_the_results": {"doubts": ["Its saddle is very loose, or another motion's."]}}]}}, "comparison": {"about": "These are calculated steps on ideal slabs, and no forecast of whether or where a film grows, even where the methods agree. A rule that we built on such steps called 22 of 50 published cases of selective deposition rightly (44%), where always saying “no selectivity” gets 25. What follows comes from the same states as the rates above. The precursor's uptake is how often an empty site gains it for at least a second. Where the bound molecule stays that long, every collision is assumed to count, less any that a calculated saddle before that state turns back. Otherwise it's the collisions times the chance of its likeliest reaction that leaves its central atom there. It has a range where a product can fall back or carry that atom off, or where the whole molecule, if it ignored its neighbours, would fill most sites but leaves within a second, as the further step that uses that state up takes a second or no time. Where r²SCAN+rVV10 has a by-product leave within that second, its calculated exit is the further step, and gives no range.", "log10_of_the_precursor's_uptake_on_Cu(111)_over_that_on_AlN": {"r²SCAN+rVV10": ["9.9 to 12.8", "6.0 to 11.7", "3.3 to 10.9"], "rev-vdW-DF2": ["5.3 to 14.8", "2.2 to 12.8", "0.2 to 11.1"], "optB88-vdW": ["3.4 to 12.3", "0.7 to 11.0", "-1.1 to 9.8"], "spread": [6.5, 5.3, 4.4]}, "at_250_C": "By r²SCAN+rVV10, on Cu(111) the precursor is taken up by reacting (HfCpCl₃ → Hf(C₅H₅)Cl₂* + Cl*), at about 10^-2 s⁻¹, or at about 10^4 s⁻¹ if that product, which can fall back, is used up at once. On AlN the precursor is taken up by reacting (N–H* + HfCpCl₃ → N–Hf(C₅H₅)Cl₂* + HCl), at about 10^-8 s⁻¹. Its calculated uptake is at least tenfold faster on Cu(111) by r²SCAN+rVV10 and rev-vdW-DF2, but left undecided between the two by optB88-vdW."}, "run_times": {"about": "Measured hours of all the calculations that this pair draws on, most of which other records share. A card is a GPU.", "programs": ["dft", "dft", "PET-MAD-S 1.6.0", "simple-dftd3 1.7"], "r²SCAN+rVV10": {"core_hours": 423.29}, "rev-vdW-DF2": {"core_hours": 19.77}, "optB88-vdW": {"core_hours": 24.46}, "HSE06-D3(BJ)": {"core_hours": 14.24, "card_hours": 0.01}, "ωB97M-V": {"core_hours": 14.74, "card_hours": 0.01}, "searches, and other runs": {"core_hours": 161.75, "card_hours": 0.09}}}